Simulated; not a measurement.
{"material": "amorphous SiO₂/largely crystalline HfO₂ with an oxide layer of 75% Tm and 25% Po", "family": "dipole layers between amorphous silica and largely crystalline hafnia", "design": {"dopant": "Po", "codopant": "Tm", "share": 75}, "added_cations_1e14_per_cm2": {"Po": 1.81, "Tm": 5.44}, "method": "Learned potentials made this structure. NEP89 quenched the two films, and PET-MAD relaxed them, and then, with every mass set to 25 u, melted the middle of the stack at 5000 K, held it at 3200 K for 4.5 ps, cooled it to 1400 K in 9 ps and then to 100 K, and relaxed it. r²SCAN in our DFT code at 500 eV (PAW, Γ point, dipole correction) then relaxed it for up to 12 steps, towards 0.12 eV/Å. Atoms tagged 0 stayed where the potentials put them, and those tagged 2 moved as one body. The undoped stacks' and crystalline oxides' values were calculated beforehand in our DFT code, with the same PAW files. A threshold shift is the vacuum step of a blank, which is the same stack with a layer of HfO₂, less this stack's. The learned potential is poor for open 4f shells, so it melted Lu in place of Tm, and only the DFT relaxation tells the two apart. There Tm is trivalent, with its 4f electrons held in the core, so their levels are left out of the gap.", "check_against_measurements": "This method missed its check: for six elements, differences between mean shifts were 0.32 V off, where 0.25 was allowed and predicting no change gives 0.44. That supports a large change's direction, and not its size. The other quantities are unchecked. No measured shift was compared for Po. No measured shift was compared for Tm.", "limits": "There is no silicon channel, gate metal or fixed charge, and the layer was put at the interface by hand. The potentials have no explicit long-range electrostatics. PET-MAD's energies favour large dipoles more than r²SCAN's do, so it probably exaggerates differences between layers. The slab's free faces can set its gap. The melt's height is fixed by an assumed volume for each oxide, which the added thickness mostly repeats.", "note": "This is one small glass. Its step scatters from glass to glass by 0.6 to 1.2 V, depending on the layer, so only the mean of many is a prediction. A state's shares are as our DFT code divides it among the atoms, and another division would give other shares.", "caution": "Some of these results are doubtful; see the notes after them.", "zero_of_the_shifts": "The blank only adds HfO₂ to HfO₂, which should shift nothing, yet its vacuum step lies 0.26 ± 0.05 V from that of the stack with no layer, for an unknown cause. So the zero of these shifts is unsure by about that much, and those from the blank were mostly more negative than the measured ones.", "threshold_shift_of_all_cells_V": {"mean": -0.529, "standard_error": 0.073, "cells": 125, "mean_from_the_stack_with_no_layer": -0.262}, "r2SCAN": {"vacuum_step_hafnia_less_silica_eV": -0.625, "slab_gap_eV": 3.204, "highest_filled_state_shares": {"O": 0.95, "Si": 0.0, "Hf": 0.05, "Tm": 0.0, "Po": 0.0}, "lowest_empty_state_shares": {"O": 0.47, "Si": 0.01, "Hf": 0.04, "Tm": 0.04, "Po": 0.44}, "threshold_shift_V": -1.378, "largest_force_left_eV_per_angstrom": 0.06, "dopants": {"Po": {"effective_coordination_number": 4.31, "oxygen_bond_angstrom": 2.156, "share_of_its_oxygens_on_Si": 0.4, "share_of_its_oxygens_on_Hf": 0.4}, "Tm": {"effective_coordination_number": 5.46, "oxygen_bond_angstrom": 2.247, "share_of_its_oxygens_on_Si": 0.75, "share_of_its_oxygens_on_Hf": 0.21}}, "Si_O_Si_bridges": 39, "oxygens_on_one_Si": 18, "O_O_bonds": 0}, "structure_from_the_learned_potentials": {"cell_angstrom": [10.5, 10.5, 30.0], "elements": "O O Si O Si Si Si O O O O Si O O O O O O O Si O Si O Si O Si Si O O Si O Si O O O O O Si O O Si O Si Si O O Si O O O O Si Si O O O Si O Si O O O O O O O O Si O Si Si O Hf O O Hf O Hf O O Hf O Hf O O O O O Hf Hf O O Hf O O O O Hf O O Hf O O O O O O O Hf Hf O O O O Hf O Hf O Hf Hf O O Hf Hf Hf O O Hf O O Hf O Hf O O O O Hf O Hf O O O O Tm Tm O O O Tm O O Po O O O Po O O Tm Tm O Tm O O", "tags": "011100011011011010010101011011011011110001000101111110110001100010011101221111111222212112211211212112111122122121222221122211212222211122112121111111111111111111111", "positions_angstrom": [[1.367, 3.552, 9.27], [1.676, 4.943, 11.487], [6.934, 4.779, 9.719], [5.241, 4.952, 13.08], [2.68, 0.043, 7.475], [1.785, 3.06, 7.773], [7.221, 2.867, 6.158], [4.137, 9.432, 13.463], [8.911, 8.842, 11.016], [1.906, 1.447, 7.706], [7.026, 10.11, 12.13], [3.944, 8.196, 12.481], [5.672, 4.278, 8.862], [1.19, 9.236, 14.795], [7.553, 6.3, 13.299], [3.459, 10.0, 8.821], [4.916, 6.62, 15.047], [0.466, 3.497, 6.848], [2.461, 7.602, 8.8], [6.762, 9.906, 16.514], [6.526, 1.433, 5.757], [1.758, 8.741, 16.279], [8.234, 2.994, 7.511], [7.881, 10.099, 10.744], [9.153, 5.465, 6.781], [6.208, 6.048, 12.412], [1.112, 2.274, 13.524], [6.089, 9.77, 6.991], [8.654, 1.064, 10.743], [3.07, 3.006, 15.664], [8.081, 5.749, 9.099], [0.018, 8.707, 10.999], [9.943, 3.473, 10.934], [5.876, 3.805, 6.371], [5.299, 10.285, 17.13], [0.536, 7.194, 11.137], [6.342, 5.729, 10.873], [1.054, 3.582, 10.876], [10.291, 7.312, 8.094], [7.688, 7.738, 7.569], [4.943, 3.433, 7.682], [0.078, 0.983, 13.802], [8.811, 6.591, 7.902], [9.366, 3.856, 6.628], [3.839, 0.305, 6.327], [3.751, 8.582, 10.934], [5.399, 0.698, 6.723], [2.462, 1.939, 14.482], [8.222, 2.777, 12.773], [1.858, 3.597, 16.534], [2.786, 7.065, 12.731], [1.367, 6.35, 12.255], [8.585, 2.639, 11.181], [5.242, 8.067, 8.781], [7.465, 3.407, 10.352], [3.236, 9.26, 19.103], [3.756, 8.474, 9.352], [8.5, 3.417, 5.239], [6.584, 8.789, 8.158], [3.553, 4.394, 14.907], [5.48, 7.522, 12.508], [1.533, 9.385, 7.178], [3.312, 3.668, 7.472], [7.314, 9.8, 9.207], [9.066, 9.489, 14.034], [0.505, 9.265, 9.571], [5.182, 1.82, 7.914], [0.136, 9.81, 13.763], [1.544, 2.395, 11.941], [5.067, 5.012, 14.7], [1.046, 8.33, 8.357], [0.635, 9.514, 12.258], [8.385, 9.609, 23.227], [4.887, 0.545, 24.754], [6.618, 6.564, 19.01], [1.423, 10.476, 19.234], [8.324, 6.808, 20.884], [4.78, 5.301, 19.521], [8.356, 9.337, 21.081], [4.89, 9.36, 21.07], [10.176, 2.615, 20.57], [10.132, 5.477, 22.945], [1.38, 4.358, 23.231], [3.135, 0.221, 22.942], [3.133, 5.468, 22.936], [8.101, 10.463, 17.151], [10.135, 0.226, 22.934], [6.378, 4.031, 19.165], [1.462, 5.364, 19.512], [6.634, 6.944, 24.327], [1.382, 0.543, 24.755], [3.396, 8.795, 16.061], [4.869, 0.09, 19.317], [1.38, 2.985, 24.705], [3.129, 1.245, 19.027], [10.059, 9.257, 19.192], [4.879, 2.987, 24.709], [8.269, 5.366, 19.387], [3.132, 2.943, 22.749], [8.36, 3.743, 17.934], [6.607, 2.626, 20.614], [8.382, 5.797, 24.761], [1.424, 9.332, 21.013], [4.882, 6.82, 20.886], [6.406, 4.322, 15.279], [1.339, 1.515, 20.79], [10.133, 8.2, 22.748], [6.633, 8.198, 22.744], [6.629, 7.977, 20.641], [10.134, 6.947, 24.333], [4.884, 5.795, 24.75], [10.086, 6.296, 19.156], [10.135, 2.95, 22.747], [8.435, 4.085, 20.952], [3.135, 6.942, 24.324], [3.134, 8.194, 22.74], [10.135, 1.693, 24.329], [6.635, 0.226, 22.937], [6.635, 1.691, 24.332], [3.114, 2.594, 20.619], [10.122, 1.286, 18.867], [8.385, 0.544, 24.755], [1.384, 9.608, 23.226], [3.134, 1.692, 24.333], [10.091, 7.887, 20.637], [4.874, 4.036, 21.152], [8.383, 8.239, 24.7], [3.149, 7.977, 20.631], [4.883, 8.236, 24.698], [8.386, 2.985, 24.702], [4.883, 4.354, 23.23], [6.635, 5.473, 22.939], [8.384, 4.36, 23.232], [1.322, 4.095, 21.116], [6.525, 1.468, 18.857], [0.206, 3.788, 18.903], [1.386, 8.237, 24.699], [4.885, 9.608, 23.226], [4.897, 1.516, 20.836], [8.414, 0.024, 19.266], [1.386, 5.796, 24.756], [0.308, 3.529, 14.069], [6.629, 2.946, 22.752], [1.396, 6.819, 20.901], [8.207, 1.08, 14.056], [6.394, 3.114, 17.163], [0.48, 6.177, 13.568], [1.363, 9.949, 17.26], [6.503, 0.015, 14.933], [8.581, 4.403, 14.334], [4.366, 2.206, 16.179], [6.636, 9.336, 19.154], [4.945, 7.294, 16.974], [1.395, 7.2, 16.523], [4.93, 5.237, 17.348], [9.829, 4.864, 16.073], [10.035, 2.977, 17.044], [8.26, 2.533, 15.564], [8.382, 1.531, 20.717], [1.245, 5.472, 15.376], [4.161, 0.116, 15.228], [3.126, 6.567, 19.034], [7.072, 8.571, 13.715], [6.731, 8.299, 16.05], [3.128, 4.059, 19.254]]}, "structure_after_r2SCAN": {"cell_angstrom": [10.5, 10.5, 30.0], "elements": "O O Si O Si Si Si O O O O Si O O O O O O O Si O Si O Si O Si Si O O Si O Si O O O O O Si O O Si O Si Si O O Si O O O O Si Si O O O Si O Si O O O O O O O O Si O Si Si O Hf O O Hf O Hf O O Hf O Hf O O O O O Hf Hf O O Hf O O O O Hf O O Hf O O O O O O O Hf Hf O O O O Hf O Hf O Hf Hf O O Hf Hf Hf O O Hf O O Hf O Hf O O O O Hf O Hf O O O O Tm Tm O O O Tm O O Po O O O Po O O Tm Tm O Tm O O", "tags": "011100011011011010010101011011011011110001000101111110110001100010011101221111111222212112211211212112111122122121222221122211212222211122112121111111111111111111111", "positions_angstrom": [[1.367, 3.552, 9.27], [1.623, 4.846, 11.505], [6.949, 4.754, 9.705], [5.071, 4.82, 12.971], [2.68, 0.043, 7.475], [1.785, 3.06, 7.773], [7.221, 2.867, 6.158], [4.013, 9.312, 13.462], [8.87, 8.758, 10.962], [1.906, 1.447, 7.706], [7.001, 10.024, 12.131], [3.845, 8.102, 12.454], [5.672, 4.278, 8.862], [1.102, 9.113, 14.746], [7.386, 6.147, 13.337], [3.459, 10.0, 8.821], [4.735, 6.423, 14.99], [0.466, 3.497, 6.848], [2.461, 7.602, 8.8], [6.562, 9.722, 16.449], [6.526, 1.433, 5.757], [1.574, 8.531, 16.238], [8.234, 2.994, 7.511], [7.86, 10.037, 10.748], [9.153, 5.465, 6.781], [6.078, 5.93, 12.393], [0.986, 2.131, 13.466], [6.089, 9.77, 6.991], [8.641, 0.992, 10.759], [2.894, 2.837, 15.615], [8.081, 5.749, 9.099], [-0.024, 8.627, 10.955], [9.908, 3.394, 10.904], [5.876, 3.805, 6.371], [5.087, 10.062, 17.057], [0.475, 7.101, 11.048], [6.351, 5.686, 10.863], [1.018, 3.496, 10.87], [10.291, 7.312, 8.094], [7.688, 7.738, 7.569], [4.943, 3.433, 7.682], [-0.071, 0.854, 13.731], [8.811, 6.591, 7.902], [9.366, 3.856, 6.628], [3.839, 0.305, 6.327], [3.721, 8.578, 10.927], [5.399, 0.698, 6.723], [2.306, 1.754, 14.442], [8.118, 2.694, 12.717], [1.674, 3.412, 16.473], [2.689, 6.982, 12.658], [1.269, 6.27, 12.208], [8.546, 2.576, 11.15], [5.242, 8.067, 8.781], [7.46, 3.353, 10.285], [3.012, 9.037, 19.022], [3.756, 8.474, 9.352], [8.5, 3.417, 5.239], [6.584, 8.789, 8.158], [3.37, 4.193, 14.794], [5.369, 7.41, 12.491], [1.533, 9.385, 7.178], [3.312, 3.668, 7.472], [7.314, 9.8, 9.207], [8.964, 9.333, 14.005], [0.505, 9.265, 9.571], [5.182, 1.82, 7.914], [0.025, 9.68, 13.731], [1.479, 2.271, 11.899], [4.872, 4.839, 14.597], [1.046, 8.33, 8.357], [0.57, 9.394, 12.24], [8.143, 9.35, 23.134], [4.645, 0.286, 24.662], [6.375, 6.391, 18.877], [1.193, 10.255, 19.169], [8.066, 6.568, 20.797], [4.53, 5.07, 19.438], [8.129, 9.087, 20.978], [4.656, 9.115, 20.974], [9.94, 2.396, 20.485], [9.89, 5.218, 22.853], [1.139, 4.099, 23.138], [2.893, -0.038, 22.85], [2.891, 5.21, 22.844], [7.896, 10.278, 17.096], [9.893, -0.033, 22.842], [6.168, 3.849, 19.105], [1.223, 5.137, 19.418], [6.393, 6.686, 24.235], [1.141, 0.284, 24.663], [3.218, 8.513, 16.044], [4.635, -0.124, 19.246], [1.138, 2.726, 24.613], [2.899, 1.031, 18.943], [9.842, 9.029, 19.1], [4.638, 2.728, 24.617], [8.012, 5.159, 19.307], [2.891, 2.684, 22.656], [8.139, 3.547, 17.84], [6.368, 2.405, 20.532], [8.14, 5.538, 24.669], [1.184, 9.084, 20.918], [4.651, 6.577, 20.792], [6.194, 4.118, 15.176], [1.097, 1.278, 20.698], [9.892, 7.941, 22.656], [6.392, 7.939, 22.652], [6.385, 7.761, 20.549], [9.893, 6.688, 24.241], [4.642, 5.536, 24.658], [9.839, 6.07, 19.076], [9.893, 2.691, 22.655], [8.209, 3.849, 20.852], [2.893, 6.683, 24.231], [2.892, 7.935, 22.648], [9.894, 1.434, 24.236], [6.394, -0.033, 22.845], [6.393, 1.432, 24.24], [2.877, 2.364, 20.539], [9.885, 1.078, 18.768], [8.143, 0.284, 24.662], [1.142, 9.349, 23.134], [2.892, 1.433, 24.241], [9.852, 7.645, 20.547], [4.628, 3.791, 21.051], [8.142, 7.98, 24.608], [2.91, 7.74, 20.541], [4.641, 7.978, 24.606], [8.144, 2.726, 24.61], [4.642, 4.095, 23.138], [6.393, 5.214, 22.846], [8.142, 4.101, 23.14], [1.083, 3.856, 21.02], [6.258, 1.291, 18.757], [-0.01, 3.56, 18.811], [1.144, 7.978, 24.607], [4.644, 9.349, 23.134], [4.665, 1.275, 20.764], [8.201, -0.204, 19.191], [1.144, 5.537, 24.664], [0.201, 3.404, 13.994], [6.387, 2.688, 22.659], [1.158, 6.579, 20.807], [8.03, 0.909, 13.93], [6.162, 2.928, 17.099], [0.359, 6.123, 13.504], [1.195, 9.776, 17.18], [6.346, -0.162, 14.884], [8.36, 4.234, 14.33], [4.18, 2.039, 16.152], [6.406, 9.138, 19.073], [4.78, 7.071, 16.925], [1.128, 7.015, 16.468], [4.725, 5.016, 17.263], [9.639, 4.666, 16.013], [9.804, 2.774, 16.982], [8.077, 2.347, 15.463], [8.138, 1.3, 20.62], [1.039, 5.267, 15.297], [3.892, -0.084, 15.24], [2.894, 6.348, 18.929], [6.962, 8.409, 13.728], [6.56, 8.113, 15.998], [2.891, 3.833, 19.174]]}, "notes_on_the_results": {"known_limit": "Where our DFT code holds a lanthanide's 4f shell in the core, it uses pslibrary's PAW files with an added f projector. That projector was set by agreement with VASP, so a repeat in VASP isn't wholly independent. "}, "run_times": ["melt and quench of 2 cells with the learned potential PET-MAD, 64 runs (165 atoms): 2,279 to 7,648 s each on 4 vCPUs (AMD EPYC, Intel Xeon).", "r²SCAN relaxation in our DFT code, 127 runs (165 atoms): 363 to 1,879 s each on 16 vCPUs (AMD EPYC, Intel Xeon).", "HSE06 single point in our DFT code, 4 runs (165 atoms): 775 to 1,304 s each on 16 vCPUs (AMD EPYC, Intel Xeon)."]}